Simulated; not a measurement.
{"formula": "Ge2TeSe", "space_group": "R3m", "property": "Seebeck coefficient against doping and temperature", "of": {"carriers": "holes"}, "method": {"name": "Boltzmann equation at a constant relaxation time, on r²SCAN's bands with spin–orbit coupling and without rVV10", "program": "The DFT code and BoltzTraP2 26.3.1", "known_error": "In our tests on 18 doped crystals with gaps under 1 eV in r²SCAN, it missed 76 measured coefficients by 24 μV/K in the median, and nine in ten by under 100."}, "notes": ["BoltzTraP2 interpolated the bands from 427 k-points that symmetry leaves distinct, and misses further points near the edges by about 1 meV.", "Each mass is that of one parabolic band with as many holes and the same conductivity or Seebeck coefficient. Those are of the holes alone, and count the undoped crystal's own among them.", "The values without an axis are for grains of all orientations side by side.", "While one sign of carrier conducts, the coefficient depends on how the relaxation time changes with energy, and not on its length. The second set of values has scattering in proportion to the density of states, which in doped crystals missed measurements by more, nearly always falling short, and sometimes had the wrong sign.", "Doping only moves the Fermi level in the static crystal's bands, which is crude at 10²¹ per cm³. Phonon drag and polarons are left out, and whether the crystal can be so doped or so heated isn't calculated.", "The remaining notes are on the crystal's structure and ground state.", "With spin–orbit coupling a gap in r²SCAN+rVV10 is usually too narrow, so it needn't be nearer the real one than the gap without."], "caution": "Some of these results are doubtful; see the notes after them.", "structure": {"cell": {"a": 3.941, "c": 23.933}, "sites": [["Ge", "3a", 0, 0, 0], ["Ge", "3a", 0, 0, 0.17], ["Te", "3a", 0, 0, 0.5681], ["Se", "3a", 0, 0, 0.3864]], "relaxed_in": "r²SCAN+rVV10", "starting_structure": "a calculated one from the Alexandria database"}, "values": {"net_doping_per_cm3": [1e+18, 1e+19, 1e+20, 1e+21], "seebeck_coefficient_microvolt_per_K": {"300 K": [109, 235, 70, 24], "600 K": [-77, 30, 128, 45], "900 K": [-85, -53, 125, 65]}, "seebeck_coefficient_with_scattering_by_density_of_states_microvolt_per_K": {"300 K": [131, 219, 51, 1], "600 K": [12, 87, 86, 10], "900 K": [1, 22, 89, 20]}, "seebeck_coefficient_by_axis_microvolt_per_K": {"a": {"300 K": [158, 236, 69, 25], "600 K": [-40, 64, 128, 48], "900 K": [-57, -25, 134, 67]}, "c": {"300 K": [-55, 229, 73, 17], "600 K": [-177, -78, 129, 36], "900 K": [-160, -135, 90, 55]}}, "conductivity_over_relaxation_time_1e18_per_ohm_m_s": {"300 K": [0.19, 0.86, 7.7, 51], "600 K": [1.9, 2.0, 7.3, 50], "900 K": [5.3, 5.2, 7.8, 48]}, "conductivity_over_relaxation_time_by_axis_1e18_per_ohm_m_s": {"a": {"300 K": [0.22, 1.1, 9.5, 62], "600 K": [2.1, 2.2, 9.0, 61], "900 K": [5.8, 5.8, 9.4, 58]}, "c": {"300 K": [0.13, 0.45, 4.1, 29], "600 K": [1.6, 1.4, 4.0, 28], "900 K": [4.3, 4.0, 4.6, 26]}}, "undoped_seebeck_coefficient_microvolt_per_K": {"300 K": -92, "600 K": -89, "900 K": -88}, "undoped_seebeck_coefficient_with_scattering_by_density_of_states_microvolt_per_K": {"300 K": -42, "600 K": 2, "900 K": -1}, "undoped_seebeck_coefficient_by_axis_microvolt_per_K": {"a": {"300 K": -33, "600 K": -52, "900 K": -61}, "c": {"300 K": -243, "600 K": -185, "900 K": -162}}, "undoped_conductivity_over_relaxation_time_1e18_per_ohm_m_s": {"300 K": 0.17, "600 K": 1.9, "900 K": 5.3}, "undoped_conductivity_over_relaxation_time_by_axis_1e18_per_ohm_m_s": {"a": {"300 K": 0.19, "600 K": 2.1, "900 K": 5.8}, "c": {"300 K": 0.15, "600 K": 1.6, "900 K": 4.3}}, "undoped_carriers_of_each_sign_per_cm3": {"300 K": 8.4e+17, "600 K": 1e+19, "900 K": 3e+19}, "fermi_level_below_the_valence_band_top_eV": {"300 K": [-0.07, -0.01, 0.11, 0.45], "600 K": [-0.07, -0.05, 0.09, 0.44], "900 K": [-0.06, -0.05, 0.06, 0.43]}, "conductivity_mass_in_electron_masses": {"300 K": [0.33, 0.33, 0.37, 0.55], "600 K": [0.36, 0.36, 0.39, 0.57], "900 K": [0.4, 0.4, 0.42, 0.59]}, "seebeck_mass_in_electron_masses": {"300 K": [0.66, 0.64, 0.51, 0.79], "600 K": [0.58, 0.58, 0.56, 0.76], "900 K": [0.6, 0.6, 0.61, 0.74]}, "highest_power_factor_over_relaxation_time_1e10_W_per_m_K2_s": {"300 K": 5.8, "600 K": 14, "900 K": 25}, "doping_at_that_power_factor_per_cm3": {"300 K": 3e+19, "600 K": 4e+20, "900 K": 4e+20}, "seebeck_coefficient_at_that_power_factor_microvolt_per_K": {"300 K": 163, "600 K": 74, "900 K": 100}, "with_a_coefficient_of_at_least_100_microvolt_per_K": {"highest_power_factor_over_relaxation_time_1e10_W_per_m_K2_s": {"600 K": 13}, "doping_at_that_power_factor_per_cm3": {"600 K": 2e+20}, "seebeck_coefficient_at_that_power_factor_microvolt_per_K": {"600 K": 101}}, "gap_of_these_bands_eV": 0.15}, "ground_state": {"method": "r²SCAN+rVV10", "program": "dft", "energy_above_hull_meV_per_atom": 85, "magnetic_order": "none"}, "notes_on_the_results": {"notes": ["The undoped crystal's own electrons and holes change the coefficient by 10 μV/K or more up to 10¹⁸ per cm³ at 300 K, up to 10¹⁹ at 600 K and up to 10²⁰ at 900 K, and the second set's often at heavier doping and lower temperature too. Those values, of which some even have their sign reversed, hang on the gap, and on giving electrons and holes the same relaxation time. r²SCAN usually makes a gap too narrow. HSE06 gives these bands a gap of 0.30 eV.", "The bands have a gap of 0.15 eV, against a gap of 0.29 eV without spin–orbit coupling.", "Within 0.3 eV of their top, the valence bands have maxima at a point near k = (0.05, 0.05, 0) (one valley, with one spin) and at a point near k = (0.01, 0.06, 0.11) (one valley, with one spin, 0.23 eV lower). Here k is in the reciprocal axes of the conventional cell. Valleys with a barrier of under 15 meV between them count as one. Where the coupling parts the spins, a valley that is named for a point may lie beside it.", "The undoped values hang on the gap, and the coefficient above all on the assumption that electrons and holes have the same relaxation time. At 600 K the two sets disagree even in its sign, so the bands alone don't settle it.", "The highest power factor is sought among the dopings of 10¹⁷ to 10²¹ per cm³ that give the coefficient the carriers' own sign, and leave the Fermi level within 0.5 eV of the gap. At 600 K its coefficient is under 100 μV/K in size, so the carriers' own conduction of heat would leave a poor thermoelectric.", "The remaining notes are on the crystal's structure and ground state.", "Another structure of this formula, one from the Materials Project in space group R-3m, whose strongest bonds, judged by their lengths, form a three-dimensional network, lies 11 meV per atom below the crystal.", "In r²SCAN+rVV10, a gap as narrow as this crystal's is often half the real one, or less."]}, "run_times": {"this_property": ["r²SCAN single point, 2 runs (4 atoms): 5 s (100 k-points) and 7 s (432 k-points) on 4 vCPUs (AMD EPYC).", "r²SCAN single point with band energies, 5 runs (4 atoms, 256 k-points): from 6 s (bands at 23 k-points) to 10 s (bands at 152 k-points) on 4 vCPUs (AMD EPYC), summing to 36 s.", "r²SCAN+SOC single point with band energies, 2 runs (4 atoms, 242 k-points): 26 s (bands at 49 k-points) and 30 s (bands at 43 k-points) on 4 vCPUs (AMD EPYC).", "r²SCAN+SOC single point with band energies, 2 runs (4 atoms, 242 k-points): 17 s (bands at 161 k-points) and 24 s (bands at 214 k-points) on 16 vCPUs (AMD EPYC).", "BoltzTraP2, band interpolation and Boltzmann transport (4 atoms, 8 bands, 427 irreducible k-points): 28 s on 4 vCPUs (Intel Xeon).", "BoltzTraP2, band interpolation and search for valleys (4 atoms, 8 bands, 427 irreducible k-points): 24 s on 4 vCPUs (Intel Xeon).", "Together these used 21 vCPU-minutes."]}}